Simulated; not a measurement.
{"fragment": "C2H5", "formula": "C2H5", "covered_by": "tmm*, 3 in the cell, or 2.9 a nm²", "abbreviations": {"tmm": "trimethylenemethane, C4H6"}, "face": "Ru(0001)", "about": "Part of a network of reactions for the thermal atomic layer deposition of Ru on itself. The slab was cut from the crystal at rev-vdW-DF2's lattice (a = 2.711, c = 4.276 Å), and is 6.4 Å thick, with its lowest 50% of atoms held. In rev-vdW-DF2's tests of this slab with Cl, CO and an adatom, a finer k-mesh than the energies' moved an energy of adsorption by up to 0.01 eV (0.5%), a wider cell (where the site was the same) by 0.01 eV (0.6%), and more held layers by 0.07 eV (3.3%), where the percentages are of those energies' mean size.", "method": "Plane-wave PAW DFT in our DFT code. rev-vdW-DF2 made the structures and vibrations, from starts that learned potentials proposed, and r²SCAN+rVV10, optB88-vdW and RPBE are single points on those structures. optB88-vdW is close kin to rev-vdW-DF2, so their agreement shows little. RPBE has no dispersion, so it binds large fragments too weakly, to the slab and to each other. A star marks what is adsorbed. Energies are electronic, with no zero-point energy unless they say so. PET-MAD ran with D3 dispersion. The slab is Ru64, with its lowest 32 atoms held, in a cell of 1.02 nm² by 22.5 Å, with a dipole correction. Its k-mesh is 2×2 shifted for structures and 3×3 shifted for energies, which are extrapolated from a Gaussian smearing of 0.2 eV. Each energy had a search for lower electronic states. rev-vdW-DF2's also tested for a magnet, and the other methods have spin only where it found one. In a bond or a structure the slab's atoms are marked (s) and the layer's (l), and z is from the slab's highest atom under the layer alone. Atoms count as bonded within 1.22 times the sum of their covalent radii plus 0.1 Å, and hollows of different stacking aren't told apart. Wavenumbers are with the slab held still, so by the reduced mass the stretch of a bond to one of its atoms is too low, by up to about half where that atom is much the lighter. The layer is held still too, so the stretch of a heavy atom's bond to one of its light atoms can be several times too low. The layer's copies are spectators, and whatever the equation names is added to them. Every structure has that same count, which stay whole on the slab but are arranged anew, and its energy is taken against the layer alone, as its own search arranged it, which needn't be the lowest way. What is added can squeeze the spectators into the rest of a small cell, which can cost more than on a wide face at this coverage. Only a metal atom that is added, bare or in a complex, may bond to spectators, and not if one of its ligands is their like. Any other bond to one counts as another species, and so as another step. Whether such a layer would form, or last at a process's temperature, isn't tested here.", "the_layer_alone_in_rev-vdW-DF2": {"copies_by_their_bonds": {"C to 1 Ru (×3)": 2, "C to 1 Ru (×4)": 1}}, "known_errors": ["Against 9 binding energies of H, O and small molecules on Ru, Rh and Ir, derived from measurements, the mean absolute error was 0.33 eV (29% of the mean size) in rev-vdW-DF2, 0.49 (43%) in r²SCAN+rVV10, 0.33 (29%) in optB88-vdW and 0.29 (25%) in RPBE. In rev-vdW-DF2, all of them were too strong. RPBE's error is mostly that of NH₃ and two alkanes, which it binds too weakly or not at all. In rev-vdW-DF2, 7 differences between them of over 0.2 eV (0.61 on average) were 25% off, and 100% had the right sign. So rev-vdW-DF2 missed our pass mark (0.2 eV and 25%, with differences under 50% off and 85% right in sign). Trends between faces are barely tested. No measured case had a halogen, a precursor or a large ligand, or was on Mo or a compound.", "That check is of clean faces. Among spectators only two values were checked, water's binding among O on Ru and CO's barrier to burning among O on Rh (with 0.44 of a layer, against the measured 0.5), and the mean absolute error was 0.18 eV (20% of the mean size) in rev-vdW-DF2, 0.33 (37%) in r²SCAN+rVV10, 0.18 (21%) in optB88-vdW and 0.27 (30%) in RPBE. These are too few for a pass.", "A lower arrangement may exist. A fragment that is no step's reactant has seldom had such a start.", "Of 161 random states and tops on covered faces, a search twice as long from another seed found one lower by over 0.1 eV for 29 (18%), by 1.12 eV at most, and only a higher one for 25. It found one for 1 of the 2 that had none.", "In 14 random cases with no spin in the narrower cells, VASP's r²SCAN+rVV10 gave the saddles' heights over their two ends within 0.008 eV of this program's on average (1.0% of their mean size), and 0.04 eV at worst."], "search": "The learned potential PET-MAD relaxed 72 starts, and then 32 changes to the lowest. Some were set aside, as a spectator broke up (11 starts); it bonded to a spectator (10 starts); it broke up (2 starts). Another learned potential relaxed the lowest again. DFT relaxed 5 of the proposed structures.", "reaction": "2 CH4(g) → C2H5* + 1.5 H2(g)", "its_energy_eV": {"covered": {"rev-vdW-DF2": 1.48, "r²SCAN+rVV10": 1.39, "optB88-vdW": 1.53, "RPBE": 2.93, "range": "1.54 eV, 84% of their mean size (0.14 eV without RPBE)", "signs": "agree"}, "clean": {"rev-vdW-DF2": 0.74, "r²SCAN+rVV10": 0.72, "optB88-vdW": 0.82, "RPBE": 1.64}}, "rise_from_the_clean_face_eV": {"rev-vdW-DF2": 0.74, "r²SCAN+rVV10": 0.68, "optB88-vdW": 0.7, "RPBE": 1.29, "range": "0.61 eV, 72% of their mean size (0.06 eV without RPBE)", "signs": "agree"}, "in_rev-vdW-DF2": {"bonded": "C to 2 Ru; H to 1 Ru", "bonded_on_the_clean_face": "C to 3 Ru; H to 1 Ru (×2)", "bonds_to_the_slab_Å": {"C1–Ru(s)": [2.19, 2.44], "H3–Ru(s)": [1.96]}, "own_bonds_Å": {"C1–H2": 1.11, "C1–H3": 1.16, "C1–C4": 1.53, "C4–H5": 1.11, "C4–H6": 1.11, "C4–H7": 1.1}, "bader_charge_e": -0.29, "bader_charges_e": {"C1": -0.23, "H2": -0.0, "H3": -0.04, "C4": 0.03, "H5": -0.03, "H6": -0.01, "H7": 0.0}, "work_function_eV": {"the_layer_alone": 4.04, "with_it": 3.94}, "wavenumbers_cm-1": "86 148 204 217 241 387 560 878 956 977 1148 1209 1347 1372 1402 1428 2384 2805 2894 2909 3004", "to_the_nearest_spectators_Å": ["H7–H(l) 2.09", "H2–H(l) 2.22", "H5–H(l) 2.26"], "structure_Å": "C1 0.00 0.00 1.89; H2 -0.95 0.17 2.42; H3 0.43 1.07 1.87; C4 0.97 -0.80 2.76; H5 1.94 -0.99 2.25; H6 1.22 -0.26 3.69; H7 0.56 -1.78 3.03; Ru(s) 0.74 1.30 -0.04; Ru(s) -0.60 -0.94 0.01; H(l) -0.47 -3.47 2.37; H(l) -2.81 -1.04 2.59; H(l) 3.13 -2.87 2.61"}, "run_times": ["a search for a fragment's layers with the learned potential PET-MAD (124 atoms): 1,843 s on 16 vCPUs (AMD EPYC).", "anneals by molecular dynamics, and relaxations with a learned potential, and not DFT (94 atoms): 102 s on one shared H100.", "relaxations with a learned potential, and not DFT, 2 runs (94 to 101 atoms): 1 s each on one shared H100.", "rev-vdW-DF2 relaxation of a slab in our DFT code, 9 runs (94 to 101 atoms): 83 to 186 s each on 16 vCPUs (AMD EPYC, Intel Xeon).", "rev-vdW-DF2 single point on a slab in our DFT code, with a search for lower electronic states, 5 runs (94 to 101 atoms): 39 to 430 s each on 16 vCPUs (AMD EPYC, Intel Xeon).", "a search for a fragment's poses with the learned potential PET-MAD (71 atoms): 97 s on 16 vCPUs (AMD EPYC).", "a search for a fragment's poses among spectators with the learned potential PET-MAD (101 atoms): 354 s on 16 vCPUs (AMD EPYC).", "r²SCAN+rVV10 single point on a slab in our DFT code, with a search for lower electronic states, 2 runs (94 to 101 atoms): 348 to 462 s each on 16 vCPUs (Intel Xeon).", "optB88-vdW single point on a slab in our DFT code, with a search for lower electronic states, 2 runs (94 to 101 atoms): 66 to 138 s each on 16 vCPUs (Intel Xeon).", "RPBE single point on a slab in our DFT code, with a search for lower electronic states, 2 runs (94 to 101 atoms): 52 to 142 s each on 16 vCPUs (Intel Xeon).", "rev-vdW-DF2 force constants of an adsorbate by finite differences in our DFT code, 2 runs (101 atoms): 529 to 1,031 s each on 16 vCPUs (Intel Xeon)."]}